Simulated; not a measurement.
{"material": "amorphous Si₅₄La₄₀Zr₆ oxide", "nominal_atomic_percent": {"La": 14.29, "O": 64.29, "Si": 19.29, "Zr": 2.14}, "how_its_cells_were_made": "The learned potential PET-MAD-S 1.6 cooled 6 melts of about 98 atoms (starting temperature 3700 to 4100 K) at 82 to 91 K/ps, with its pressure corrected to DFT's, to 45% of their starting temperature, and then to 300 K in a few ps. VASP, in r²SCAN+rVV10 without spin, then relaxed each glass's atoms and volume at 0 K. Springs kept the hot anions from pairing. So fast a quench leaves more disorder than a real glass has, and the composition may really crystallise or unmix.", "cell": "Number 2 of 6. One cell's values scatter about the glass's.", "atoms_in_the_cell": {"La": 14, "O": 63, "Si": 19, "Zr": 2}, "structure": {"method": "A learned potential's quench, last relaxed in r²SCAN+rVV10 by our DFT code.", "cubic_cell_side_angstrom": 11.299, "positions_angstrom": {"La": [[7.6, 8.49, 10.09], [10.83, 5.18, 8.52], [6.63, 2.73, 1.29], [10.49, 3.02, 1.28], [7.66, 2.95, 5.72], [1.63, 10.14, 4.31], [10.32, 8.24, 1.4], [2.9, 7.77, 1.82], [4.77, 4.64, 3.71], [3.54, 2.93, 7.1], [9.53, 7.37, 5.31], [1.46, 11.05, 0.64], [5.03, 5.38, 9.93], [5.49, 8.25, 4.56]], "O": [[9.06, 4.84, 4.55], [0.3, 8.36, 5.56], [2.45, 0.59, 2.84], [8.63, 4.31, 1.91], [3.46, 2.65, 4.51], [9.85, 7.42, 10.14], [3.63, 0.2, 7.71], [6.71, 4.77, 6.73], [5.65, 5.13, 1.36], [7.12, 9.96, 7.86], [8.59, 1.44, 1.05], [1.68, 9.8, 7.09], [9.16, 0.7, 4.47], [9.29, 9.37, 3.48], [10.77, 0.96, 11.16], [4.01, 7.47, 10.75], [3.46, 4.28, 11.15], [7.12, 6.13, 3.21], [1.57, 3.8, 1.66], [9.05, 10.08, 0.37], [7.36, 7.18, 0.67], [9.6, 9.44, 8.49], [3.87, 5.4, 7.8], [0.96, 9.33, 2.17], [1.52, 3.24, 8.14], [6.77, 6.74, 8.68], [11.26, 3.9, 10.46], [1.36, 0.28, 9.15], [5.25, 7.54, 2.32], [0.77, 6.4, 1.58], [4.96, 0.71, 3.52], [3.11, 9.46, 9.09], [7.28, 7.31, 6.05], [8.63, 0.5, 9.83], [8.9, 9.75, 5.91], [8.98, 5.98, 7.44], [4.97, 10.33, 5.68], [7.41, 2.27, 8.38], [4.42, 6.27, 5.37], [4.64, 8.08, 7.18], [7.01, 10.63, 4.27], [3.35, 8.72, 3.86], [0.28, 7.77, 8.22], [3.42, 9.81, 0.4], [6.8, 3.85, 10.42], [10.07, 2.52, 8.58], [0.14, 4.58, 3.48], [5.45, 9.52, 9.82], [6.0, 1.37, 5.94], [0.4, 0.5, 5.33], [6.57, 3.26, 3.75], [0.32, 9.3, 10.5], [9.6, 6.67, 2.98], [10.38, 2.81, 5.18], [11.08, 1.53, 2.9], [8.98, 0.54, 7.31], [11.18, 5.26, 6.08], [2.69, 5.65, 3.13], [4.94, 3.01, 8.77], [3.91, 2.6, 1.91], [2.28, 7.15, 6.76], [2.05, 2.01, 11.23], [6.02, 1.43, 10.69]], "Si": [[7.34, 6.17, 7.25], [8.65, 10.26, 7.43], [9.23, 0.34, 0.04], [3.83, 6.67, 6.82], [8.82, 1.52, 8.6], [8.64, 10.47, 4.41], [10.66, 4.37, 4.88], [10.73, 8.57, 9.41], [3.6, 1.61, 3.26], [6.27, 2.55, 9.58], [2.8, 3.19, 0.75], [10.7, 1.34, 4.44], [1.31, 5.2, 2.49], [6.36, 6.53, 1.74], [8.59, 5.42, 3.05], [4.01, 9.03, 10.43], [1.15, 8.25, 6.9], [5.73, 0.22, 4.87], [2.34, 10.69, 8.3]], "Zr": [[5.07, 9.93, 7.75], [0.66, 2.24, 9.56]]}}, "density": {"method": "The volume that VASP's r²SCAN+rVV10 gave after the learned potential's quench.", "known_error": "It was 4% from the measured density (root mean square) in 45 oxide glasses and dense films.", "g_per_cm3": 4.22}, "thermal_conductivity": {"method": "Calculated by the harmonic theory of Allen and Feldman, in r²SCAN+rVV10 without spin, by our plane-wave PAW DFT code. That relaxed the cell's atoms again at its volume, to 0.003 eV/Å, and found its force constants by perturbation theory, at 500 eV and Γ. They were interpolated to 4×4×4 wavevectors, with the long-ranged forces of the Born charges. A mode's diffusivity sums its couplings to the others by the heat flux, and we gave that sum's delta function a Gaussian's standard deviation of 1.2 meV, which is four spacings of the lower half of the modes. The modes have Bose–Einstein statistics, and the structure is frozen at every temperature. Anharmonicity, the long free paths of sound waves, any electrons' heat and a film's interfaces are left out.", "known_error": "It usually reads low, and it failed its check on films. For about 55 bulk oxide glasses at room temperature, it gave a median 0.8 of the measured value, and 0.65 to 1.1 for eight in ten. About a quarter of those were measured as diffusivities, which we multiplied by our own heat capacities. For 19 oxide and nitride films the median was 0.8 too, but that range was 0.5 to 1.6, and it predicted the changes between one laboratory's films no better than assuming none. In–Zn and In–Ga–Zn oxides read 0.45 to 0.75, and no oxide of Hf or Zr could be checked. Other temperatures are nearly unchecked, and the cold values can be much lower still, as Si₃N₄'s was at 100 K.", "at_300_k_w_per_m_k": 0.597, "along_x_y_and_z_at_300_k_w_per_m_k": [0.68, 0.561, 0.549], "by_temperature_w_per_m_k": {"100 K": 0.335, "150 K": 0.44, "200 K": 0.511, "250 K": 0.56, "300 K": 0.597, "400 K": 0.646, "500 K": 0.676, "600 K": 0.696}}, "dielectric_response": {"method": "Perturbation theory in r²SCAN+rVV10 by our DFT code, on a shifted 2×2×2 mesh, with the ions' part from the harmonic modes at Γ. One soft mode can dominate that part in a cell.", "known_error": "These weren't themselves checked against measurements. In 356 oxide cells both constants were a median 2% above those of a method in VASP, whose static constant erred by about 25% against measured oxides. That one was 1.6 to 1.8 times too high for five of nine films with much La or Zr, and only 0.4 to 0.6 of the four highest measured constants, those of Nb₂O₅, SrTa₂O₆, LaLuO₃ and a bismuth borate.", "electronic_dielectric_constant": 3.1, "static_dielectric_constant": 12.3, "mean_born_charges_e": {"La": 3.99, "O": -2.02, "Si": 3.28, "Zr": 4.66}}, "run_times": ["r²SCAN+rVV10 relaxation, perturbation theory with a field and Allen–Feldman sums in our DFT code (98 atoms): 517 s on 16 vCPUs (AMD EPYC)."]}